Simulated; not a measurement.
{"formula": "CaLaCuSi3", "space_group": "Fmmm", "property": "plasma frequency and Fermi velocity", "method": {"name": "r²SCAN", "program": "The DFT code and BoltzTraP2 26.3.1", "known_error": "In our tests on 28 metals, its plasma frequencies missed the measured ones by 13% in the median and were mostly too high, most of all in the magnets Fe and FeSn, at 1.7 and 2.6 times the measured."}, "notes": ["BoltzTraP2 interpolated the bands from 381 irreducible k-points. The sums over the Fermi surface are at 300 K, without spin–orbit coupling. The plasma frequency is Drude's, unscreened. All electrons are taken to have one mean free path λ, which isn't calculated. Correlations that make electrons heavier are left out."], "values": {"plasma_frequency_eV": 3.16, "rms_fermi_velocity_1e5_m_per_s": 4.49, "resistivity_times_mean_free_path_1e-16_ohm_m2": 23.5, "lowest_plasma_frequency_eV": 2.3, "highest_plasma_frequency_eV": 3.76, "resistivity_times_mean_free_path_along_best_axis_1e-16_ohm_m2": 16.8, "resistivity_times_mean_free_path_along_worst_axis_1e-16_ohm_m2": 41.7}, "structure": {"cell": {"a": 8.114, "b": 8.81, "c": 13.989}, "sites": [["Ca", "8f", 0.25, 0.25, 0.25], ["La", "8h", 0, 0.2439, 0], ["Cu", "8i", 0, 0, 0.3325], ["Si", "8i", 0, 0, 0.1692], ["Si", "16n", 0.2455, 0, 0.4151]], "relaxed_in": "r²SCAN", "starting_structure": "a calculated one from the Open Quantum Materials Database"}, "ground_state": {"method": "r²SCAN", "program": "dft", "energy_above_hull_meV_per_atom": 1, "magnetic_order": "none"}, "notes_on_the_results": {"notes": ["The plasma frequency is 3.76 eV along c, 3.24 along a and 2.30 along b, with a root mean square of 3.16. On their own k-mesh, these sums have 0.39 states per eV and atom at the Fermi level.", "The resistivity times λ is 16.8 × 10⁻¹⁶ Ω m² along c, 22.7 along a and 41.7 along b, with a harmonic mean of 23.5."]}, "run_times": {"this_property": ["r²SCAN single point with band energies, 5 runs (12 atoms, 192 k-points): from 15 s (bands at 62 k-points) to 42 s (bands at 320 k-points) on 16 vCPUs (AMD EPYC), summing to 2.2 min.", "BoltzTraP2, band interpolation and Boltzmann transport, 3 runs (12 atoms): from 3 s (4 bands, 62 irreducible k-points) to 3 s (5 bands, 381 irreducible k-points) on 4 vCPUs (AMD EPYC), summing to 9 s.", "Together these used 36 vCPU-minutes."]}}